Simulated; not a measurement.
{"material": "amorphous SrTiO₃", "defect": "Sr vacancy", "method": "These results are calculated by density functional theory, in the hybrid HSE06 unless a key names another functional. The film is modelled by 6 periodic cells, with no surface, which were chosen from 8 for a low energy and a wide gap. First the learned potential PET-MAD-S 1.6 quenched them from the melt at about 60 K/ps, with springs to keep hot anions from pairing. r²SCAN then aged each by keeping whichever of over 100 local disturbances lowered it, and r²SCAN+rVV10 relaxed it to zero stress. Plain r²SCAN then relaxed its atoms once more. Each site is a random Sr atom of a cell. The film only relaxes about the defect, and isn't melted or annealed with it. The search can move the defect by a bond or more, and to another place at each charge. Our plane-wave PAW DFT code relaxed each charge at fixed volume and spin, first in r²SCAN (500 eV) from distorted starts and from the neighbouring charges' structures, and then in HSE06 (450 eV) from the best of those, at Γ. Spin–orbit coupling and zero-point motion are left out. Charged cells have Kumagai and Oba's correction, and vertical levels that of Gake et al., both in our own code, with the film's dielectric constants from perturbation theory in r²SCAN, at Γ in one to three of its cells.", "known_error": "In our tests, mostly on vacancies, H and main-group guests in oxides and nitrides, a site's thermodynamic level in HSE06 moved by 0.05 eV in VASP at the same structures (root mean square), by 0.2 in a cell four times as large, and by 0.2 with 60% more starts, which moved a mean of six sites by 0.1. Most hardly moved, and a few by 1 eV or more. Those starts moved HSE06's vertical levels by 0.4 eV, and formation energies in both HSE06 and r²SCAN by 0.2, apart from two sites in Si₃N₄. Where we compared them, HSE06's gaps of such cells lay from about 1.5 eV under measured ones (SiO₂ and AlN) to about 1 over (Nb₂O₅), so whether a level near an edge is in a real film's gap isn't settled.", "check_against_measurements": "In HSE06, eleven vertical levels in amorphous oxides were 0.9 eV from measured absorption, photoemission and detrapping energies (root mean square), which misses our bar of 0.6, though an absorption also has the attraction that these leave out. The error in a change was 1.2 eV, against 2.1 for predicting none. HSE06's thermodynamic levels in two silicate glasses failed against redox potentials in melts: under 80% of pairs were in order, and changes were worse than predicting none. A melt compensates each charge and these cells don't, and the errors follow the defect's charge, by about 1 eV for each unit.", "definitions": "A level is the Fermi level at which two relaxed charges are equal in energy, whatever barrier lies between them. A vertical level keeps the atoms of its first charge, and has no attraction between electron and hole. Each method's edges are its own highest filled and lowest empty levels of the same cell with nothing added. They can be tail states, and they and the film's own traps can lie on the miscoordinated atoms that a fast quench leaves. U is the level at which a charge gains an electron less that at which it loses one. It is given only at sites where every carrier is on or beside the defect, so its mean needn't be the difference of the mean levels. A carrier counts as spread if under about half of it lies in a sphere of 15 atoms' volume. So small a cell can't hold a shallow, hydrogen-like state. A state with no unpaired electron is spin-restricted. Each method has its own state of each charge, which is the lowest that it found, except that one with a spread carrier has to be 0.7 eV lower to count, and one with a carrier trapped elsewhere 0.5 eV. Charges that weren't tried can be lower, as the film itself can trap further carriers. A bond is any contact within 0.45 Å of the covalent radii's sum that no third atom bridges at over 80°. Formation energies have the Fermi level at the method's own valence edge, and exchange atoms with fcc Sr. They leave out what the glass itself gained, where undoing the defect shows a gain. That as first relaxed is of the vacancy where it was made, with no search.", "charges_tried": ["0", "−1", "−2"], "sites": 6, "levels": [{"charges": "0/−1", "above_valence_edge_in_hse06_ev": {"mean": 2.0, "standard_deviation": 0.26, "sites": 6}, "below_conduction_edge_in_hse06_ev": {"mean": 2.81, "standard_deviation": 0.28, "sites": 6}, "above_valence_edge_by_site_in_hse06_ev": [2.45, 1.81, 1.89, 2.02, 2.09, 1.71], "above_valence_edge_in_r2scan_ev": {"mean": 1.01, "standard_deviation": 0.24, "sites": 6}}, {"charges": "−1/−2", "above_valence_edge_in_hse06_ev": {"mean": 1.32, "standard_deviation": 0.15, "sites": 6}, "below_conduction_edge_in_hse06_ev": {"mean": 3.48, "standard_deviation": 0.23, "sites": 6}, "above_valence_edge_by_site_in_hse06_ev": [1.21, 1.22, 1.24, 1.25, 1.49, 1.54], "above_valence_edge_in_r2scan_ev": {"mean": 0.62, "standard_deviation": 0.12, "sites": 6}}, {"charges": "0/−2", "above_valence_edge_in_hse06_ev": {"mean": 1.66, "standard_deviation": 0.12, "sites": 6}, "below_conduction_edge_in_hse06_ev": {"mean": 3.15, "standard_deviation": 0.19, "sites": 6}, "above_valence_edge_by_site_in_hse06_ev": [1.83, 1.51, 1.57, 1.64, 1.79, 1.62], "above_valence_edge_in_r2scan_ev": {"mean": 0.82, "standard_deviation": 0.11, "sites": 6}}], "vertical_levels": [{"from_charge": "−1", "to_charge": "−2", "above_valence_edge_in_hse06_ev": {"mean": 3.28, "standard_deviation": 0.09, "sites": 6}, "below_conduction_edge_in_hse06_ev": {"mean": 1.53, "standard_deviation": 0.19, "sites": 6}, "above_valence_edge_by_site_in_hse06_ev": [3.18, 3.18, 3.26, 3.31, 3.4, 3.34]}, {"from_charge": "−2", "to_charge": "−1", "above_valence_edge_in_hse06_ev": {"mean": 0.19, "standard_deviation": 0.17, "sites": 2}, "below_conduction_edge_in_hse06_ev": {"mean": 4.61, "standard_deviation": 0.06, "sites": 2}, "above_valence_edge_by_site_in_hse06_ev": [null, null, null, null, 0.31, 0.07], "notes_on_hse06": ["At 4 of the 6 sites there is no value, as a carrier lay away from the defect, the orbital nearest the gap wasn't the defect's, the changed state wasn't found on it, or a calculation failed. The mean leaves such sites out."]}], "u_by_charge_in_hse06_ev": {"−1": {"mean": -0.67, "standard_deviation": 0.35, "sites": 6}}, "neutral_formation_energy_as_first_relaxed_in_r2scan_ev": {"mean": 8.42, "standard_deviation": 0.65, "sites": 6}, "states_in_hse06": [{"charge": "0", "sites_by_where_its_carriers_lie": {"on or beside the defect": 6}, "sites_where_it_is_the_lowest_of_the_charges_tried_somewhere_in_the_gap": 6, "sites_by_unpaired_electrons": {"0": 6}, "sites_with_a_new_bond_between_anions": {"O–O": 6}, "formation_energy_in_r2scan_ev": {"mean": 8.16, "standard_deviation": 0.44, "sites": 6}}, {"charge": "−1", "sites_by_where_its_carriers_lie": {"on or beside the defect": 6}, "sites_where_it_is_the_lowest_of_the_charges_tried_somewhere_in_the_gap": 0, "sites_by_unpaired_electrons": {"1": 6}, "sites_by_element_with_most_spin": {"O": 6}, "formation_energy_in_r2scan_ev": {"mean": 9.17, "standard_deviation": 0.31, "sites": 6}}, {"charge": "−2", "sites_where_it_is_the_lowest_of_the_charges_tried_somewhere_in_the_gap": 6, "sites_by_unpaired_electrons": {"0": 6}, "formation_energy_in_r2scan_ev": {"mean": 9.8, "standard_deviation": 0.39, "sites": 6}}], "film": {"cells": 6, "atoms_in_a_cell": {"O": 63, "Sr": 21, "Ti": 21}, "atoms_of_all_its_cells_by_number_of_bonds_in_r2scan": {"O": {"2": 2, "3": 56, "4": 251, "5": 65, "6": 4}, "Sr": {"4": 1, "5": 1, "6": 40, "7": 49, "8": 28, "9": 6, "11": 1}, "Ti": {"4": 16, "5": 76, "6": 34}}, "density_in_r2scan_rvv10_g_per_cm3": 4.22, "static_dielectric_constant_in_r2scan": 15.33, "electronic_dielectric_constant_in_r2scan": 3.77, "gap_in_hse06_ev": 4.81, "gap_in_r2scan_ev": 3.46, "cells_found_to_trap_one_hole_stably_with_nothing_added_in_hse06": "6 of 6", "level_of_that_hole_above_valence_edge_in_hse06_ev": {"mean": 0.97, "standard_deviation": 0.1, "sites": 6}, "cells_found_to_trap_one_electron_stably_with_nothing_added_in_hse06": "6 of 6", "level_of_that_electron_above_valence_edge_in_hse06_ev": {"mean": 4.03, "standard_deviation": 0.15, "sites": 6}}, "run_times": ["a batch of r²SCAN relaxations in our DFT code, 103 runs (104 to 105 atoms): 13 to 739 s each on 16 vCPUs (AMD EPYC).", "a batch of HSE06 relaxations in our DFT code, 43 runs (104 to 105 atoms): 52 to 1,402 s each on 16 vCPUs (AMD EPYC).", "a batch of HSE06 single points in our DFT code, 6 runs (104 atoms): 39 to 165 s each on 16 vCPUs (AMD EPYC)."]}